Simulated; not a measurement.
{"formula": "ZnSc2S4", "space_group": "Fd-3m", "property": "an insulator's gap by self-consistent GW, the same whatever the starting functional", "method": {"name": "QSGW, starting from the crystal as relaxed in r²SCAN", "program": "VASP 6.6.1; our DFT code", "as_run": ["QSGW, by VASP on top of our DFT code's G₀W₀, on the structure that r²SCAN relaxed in our DFT code, without spin–orbit coupling or phonons. Starting from HSE06, the levels and orbitals are iterated in both G and the screening."], "by_quantity": ["band gap, least direct gap: QSGW"], "in_general": "Quasiparticle self-consistent GW iterates the levels and orbitals until they reproduce themselves, so it doesn't depend on the starting functional. Its screening lacks the attraction between electrons and holes and is too weak, so its gaps were 0.55 eV wider than measured ones on average over 154 crystals (Großmann and colleagues, 2025). Spin–orbit coupling and phonons, which both narrow gaps, are left out. Our DFT code calculates the first step and VASP the further cycles. Our own scripts extrapolate the first step in plane waves and k-points, add the cycles' change, corrected for their coarse mesh, and interpolate onto denser bands."}, "notes": ["QSGW, by VASP on top of our DFT code's G₀W₀, on the structure that r²SCAN relaxed in our DFT code, without spin–orbit coupling or phonons. Starting from HSE06, the levels and orbitals are iterated in both G and the screening."], "values": {"band_gap_by_QSGW_in_eV": 2.48, "least_direct_gap_by_QSGW_in_eV": 2.48}, "structure": {"origin_choice": 2, "cell": {"a": 10.491}, "sites": [["Zn", "8a", 0.125, 0.125, 0.125], ["Sc", "16d", 0.5, 0.5, 0.5], ["S", "32e", 0.2545, 0.2545, 0.2545]], "relaxed_in": "r²SCAN", "starting_structure": "a calculated one from the Materials Project"}, "notes_on_the_results": {"notes": ["Band gap by QSGW: 2.48 eV, direct, at Γ.", "Between the two edge states HSE06 gives a gap of 1.57 eV, one step of GW from it gives 2.28 and QSGW gives 2.48."], "on_the_method": {"caveats": ["The numerical error is about ±0.08 eV, its largest part from the first step's extrapolations."], "uncertainty_of_the_calculation": {"band gap": "0.08 eV"}}}, "run_times": {"this_calculation": ["Our DFT code, G₀W₀@HSE06 quasiparticle energies with their ground state (14 atoms, 16 k-points, 713 bands, 100 eV screening cutoff): 51 s on 4 vCPUs (AMD EPYC).", "Our DFT code, G₀W₀@HSE06 quasiparticle energies with their ground state (14 atoms, 4×4×4 k-mesh, 713 bands, 100 eV screening cutoff): 99 s on 16 vCPUs (AMD EPYC).", "Our DFT code, G₀W₀@r²SCAN quasiparticle energies with their ground state, 3 runs (14 atoms, 4 k-points): from 14 s (771 bands, 105 eV screening cutoff) to 29 s (1,455 bands, 165 eV screening cutoff) on 4 vCPUs (AMD EPYC), summing to 59 s.", "Our DFT code, G₀W₀@r²SCAN quasiparticle energies with their ground state (14 atoms, 4 k-points, 2,814 bands, 260 eV screening cutoff): 41 s on 16 vCPUs (AMD EPYC).", "Our DFT code, r²SCAN single point with band energies (14 atoms, 5×5×5 k-mesh, bands at 3 k-points): 6 s on 4 vCPUs (Intel Xeon 6975P-C)."]}}